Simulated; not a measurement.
{"formula": "RbAg2InBr6", "space_group": "R3", "property": "spin–orbit splittings at the band edges", "method": {"name": "r²SCAN with spin–orbit coupling", "program": "dft", "known_error": "In our tests on 11 semiconductors with no atom heavier than tellurium, r²SCAN's split-off energies were typically 5% under the measured ones (in Carrier and Wei, arXiv:cond-mat/0403409), while its gaps are usually too narrow, and its spin splittings have had only one test against measurement (Sakano et al., arXiv:1205.3005)."}, "notes": ["The bands, and so the gap, were made self-consistent with spin–orbit coupling, with no atom moved.", "Coordinates of k are in the reciprocal axes of the conventional cell.", "The remaining notes are on the crystal's structure and ground state.", "r²SCAN+rVV10 puts Cu's and Ag's filled d levels too high, so such a compound's gap is typically 1 to 2 eV too narrow, and can close."], "values": {"r²SCAN_gap_without_the_coupling_eV": 1.6, "r²SCAN_gap_with_the_coupling_eV": 1.56, "valence_top_at": "near k = (0, 0, 0.38)", "conduction_bottom_at": "Γ", "valence_spin_splitting_meV": 36, "conduction_spin_splitting_meV": 0, "conduction_spin_splitting_coefficient_α_eV_Å": "under 0.05"}, "structure": {"cell": {"a": 7.22, "c": 20.091}, "sites": [["Rb", "3a", 0, 0, 0], ["Ag", "3a", 0, 0, 0.1866], ["Ag", "3a", 0, 0, 0.713], ["In", "3a", 0, 0, 0.5269], ["Br", "9b", 0.012, 0.3214, 0.453], ["Br", "9b", 0.0937, 0.7514, 0.2769]], "relaxed_in": "r²SCAN+rVV10", "starting_structure": "a calculated one from the Alexandria database"}, "ground_state": {"method": "r²SCAN+rVV10", "program": "dft", "energy_above_hull_meV_per_atom": 51, "magnetic_order": "none"}, "notes_on_the_results": {"notes": ["Without the coupling, neither edge is a threefold level that lies clear of the other bands, so no split-off energy is given.", "Spins at the valence edge: the band's two branches lie 36 meV apart. The edge lies 0.117 Å⁻¹ from Γ, where time reversal makes them meet, and 39 meV higher than the band there. That is more than the splitting, so the edge has been moved by something else, and no linear coefficient describes it. Close to Γ the band's branches part by 2αk, with α of 0.60 eV Å along [0 0 1] and next to nothing across it, which doesn't count as the edge's.", "Spins at the conduction edge: the band's two branches lie within 1 meV of each other. Near Γ they have no splitting that is linear in k, or one with a coefficient under 0.05 eV Å. The fit gives about 0.028, which is too small to be resolved here."]}, "run_times": {"this_property": ["r²SCAN single point, 2 runs (10 atoms): 15 s (50 k-points) and 22 s (5×5×5 k-mesh) on 4 vCPUs (Intel Xeon).", "r²SCAN single point with band energies, 3 runs (10 atoms, 50 k-points): from 13 s (bands at 26 k-points) to 27 s (bands at 37 k-points) on 4 vCPUs (Intel Xeon), summing to 63 s.", "r²SCAN+SOC single point with band energies (10 atoms, 50 k-points, with a search for the band edges over many further k-points): 22 s on 16 vCPUs (AMD EPYC).", "Together these used 13 vCPU-minutes."]}}